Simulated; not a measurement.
{"formula": "Sr2ZrO4", "space_group": "Pbam", "property": "point defect", "of": {"defect": "Nb on Zr's site"}, "method": {"name": "DD-RSH-CAM supercell at one k-point, with the atoms held where r²SCAN left them after a search in PBEsol, and corrected for its size, with a higher spin's energy counted from its closed shell's by a second code", "program": "VASP 6.6.1, with our DFT code for the band gap and the permittivities, our DFT code for the energy of a higher spin against its closed shell, and pydefect 0.10.1 for the correction", "known_error": "Seventeen donors' levels were 0.19 eV from measured ones on average, but the six deeper than 0.1 eV were 0.4 off and the worst 1.7. None of those checks against measurement had a state whose energy was counted from its closed shell's by a second code, as one is here."}, "notes": ["Charges from +1 to −1 were calculated, in a supercell of 84 atoms whose images lie 11.8 Å apart. There, at one mean-value k-point, away from Γ, VASP relaxed eleven defect structures with PBEsol, and then, with r²SCAN, the best at each charge that the defect held. A relaxation stops, often at its first step in the second functional, once it is predicted to gain under 4 meV more in the first or 8 meV in the second, and that gain is counted. One that runs out of steps may have up to 50 meV left. The size correction (after Kumagai and Oba) uses a static permittivity of 12 to 50 by axis.", "Where Nb has a partly filled d or f shell, its levels are less sure, since its structures and spins come from semilocal functionals, and a hybrid too can misplace such a shell.", "The remaining notes are on the crystal's structure and ground state.", "The gap in r²SCAN is typically 20 to 30% too narrow, by our tests."], "caution": "Some of these results are doubtful; see the notes after them.", "values": {"host_band_gap_eV": 6.55, "stable_charges": [1, 0, -1], "transition_levels": [{"charges": "+1/0", "above_valence_band_eV": 4.52, "below_conduction_band_eV": 2.03}, {"charges": "0/-1", "above_valence_band_eV": 5.7, "below_conduction_band_eV": 0.85}]}, "structure": {"cell": {"a": 6.052, "b": 10.252, "c": 3.381}, "sites": [["Sr", "4g", 0.0669, 0.3204, 0], ["Zr", "2b", 0, 0, 0.5], ["O", "4g", 0.2146, 0.0458, 0], ["O", "4h", 0.1322, 0.8139, 0.5]], "relaxed_in": "r²SCAN", "starting_structure": "a calculated one from the Open Quantum Materials Database"}, "ground_state": {"method": "r²SCAN", "program": "our DFT code", "energy_above_hull_meV_per_atom": 30, "magnetic_order": "none"}, "notes_on_the_results": {"notes": ["VASP then ran DD-RSH-CAM on three of the defect's structures and on the perfect cell, with the atoms held. Those are the states that were stable in r²SCAN or might become so, with any other spin that lay lowest in PBEsol but that neither of the two could hold, and the hybrid hasn't tested any other charge. The valence-band top is the perfect cell's highest level, moved by r²SCAN's step from its k-point to the true top, and the gap of 6.6 eV is DD-RSH-CAM's by our DFT code. DD-RSH-CAM's share of exact exchange falls from 100% at short range to 26% at long range, which is the inverse of the crystal's electronic permittivity, and is half way between at 0.3 Å. Where a band edge is made of d levels whose shell isn't full, DD-RSH-CAM's gap can be far too wide: by 1 to 3 eV in the monoxides from MnO to NiO (Liu et al., 2020, J. Phys.: Condens. Matter 32, 015502). In our tests it is 0.7 eV too wide in TiO₂, whose shell is empty, and in LiCoO₂, whose cobalt has no moment, it is 6.5 eV where HSE06 gives 4.2.", "As the Fermi level rises through the gap, the defect's charge goes from +1 to 0, then −1. (+1/0) lies 4.52 eV above the valence-band top and 2.03 eV below the conduction-band bottom. (0/−1) lies 5.70 eV above the valence-band top and 0.85 eV below the conduction-band bottom.", "At a charge of +1, it has 6 O at 1.99 to 2.09 Å, where Zr had 6 O at 2.07 to 2.18 Å. At a charge of 0, with one unpaired electron and 87% of the atoms' spin on one Nb, it has 6 O at 1.99 to 2.22 Å, where Zr had 6 O at 2.07 to 2.18 Å. At a charge of −1, with two unpaired electrons and 79% of the atoms' spin on one Nb, it has 6 O at 2.10 to 2.29 Å, where Zr had 6 O at 2.07 to 2.18 Å.", "Where a closed shell's last filled and first empty orbitals lay close in energy and were at least partly localised, our DFT code relaxed it in r²SCAN both without spin and as a triplet. For the charge of −1, where they lay 0.68 eV apart, the triplet was then relaxed in VASP too, and there it lies 0.12 eV lower than the closed shell, and so takes its place. So the spin at −1 is unsure in r²SCAN. Our DFT code then ran DD-RSH-CAM on both spins, each held at its own structure in r²SCAN. The higher spin's energy is VASP's for the closed shell plus our DFT code's difference, and its atoms' spins are our DFT code's, by Hirshfeld's partition. In DD-RSH-CAM the triplet at −1 is 0.31 eV lower than the closed shell, and takes its place. No state with opposed spins and no net moment was sought.", "Each charge's spin was chosen at a k-point that splits degenerate levels, and in PBEsol unless another came close there or a triplet was run as above, so a higher one may be the true one. Only the nearest neighbours are listed, so longer bonds may be left out.", "In the study in r²SCAN, the last electron at a charge of −1 is bound hardly more deeply, if at all, than one that traps itself in the perfect crystal, which gains 0.30 eV with its self-interaction avoided. So it may belong or pass to the host, and that charge may not be stable.", "The remaining notes are on the crystal's structure and ground state.", "Another structure of this formula, one built by analogy in space group P4_2/ncm, lies 15 meV per atom below the crystal."]}, "run_times": {"this_property": ["Our DFT code, r²SCAN DFPT permittivity and Born charges with their ground state (14 atoms, 48 k-points, further k-points of its own for the field's response): 9 s on 16 vCPUs (AMD EPYC).", "Our DFT code, RPA@r²SCAN dielectric matrix at one q-point with its ground state (14 atoms, 4 k-points, 875 empty bands, 150 eV screening cutoff): 21 s on 16 vCPUs (Intel Xeon).", "Our DFT code, DD-RSH-CAM single point (14 atoms, 30 k-points): 31 s on 16 vCPUs (Intel Xeon).", "Our DFT code, DD-RSH-CAM's screened stand-in single point with band energies (14 atoms, 30 k-points, bands at 3 k-points): 82 s on 16 vCPUs (Intel Xeon).", "Our DFT code, r²SCAN single point (14 atoms, 48 k-points): 11 s on 4 vCPUs (AMD EPYC).", "Our DFT code, HSE06 single point with band energies (14 atoms, 30 k-points, bands at 3 k-points): 43 s on 16 vCPUs (AMD EPYC).", "Our DFT code, r²SCAN single point with band energies (14 atoms, 135 k-points, bands at 4 k-points): 17 s on 4 vCPUs (AMD EPYC).", "Our DFT code, r²SCAN DFPT Γ-point phonons, permittivity and Born charges with their ground state (14 atoms, 48 k-points, further k-points of its own for the field's response): 21 s on 16 vCPUs (AMD EPYC).", "pydefect, finite-size charge corrections, 15 runs: 2 to 4 s each on 4 vCPUs, summing to 43 s.", "Our DFT code, r²SCAN relaxation of a supercell's atoms, to compare its spins, 2 runs (84 atoms, 1 k-point): 2.9 min (3 steps) and 8.7 min (spin-polarised, 4 steps) on 4 vCPUs (Intel Xeon).", "Our DFT code, DD-RSH-CAM single point of a supercell, to compare its spins, 2 runs (84 atoms, 1 k-point): 6.8 min and 22 min (spin-polarised) on 4 vCPUs (Intel Xeon).", "Its runs, timed or not, include those on the perfect crystal, and the semilocal search for the defect's structures."]}}